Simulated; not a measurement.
{"formula": "Ba3InS4Cl", "space_group": "I4/mcm", "property": "the band gap in the modified Becke–Johnson potential, a semilocal stand-in for a hybrid", "method": {"name": "the mBJ potential, starting from the crystal as relaxed in r²SCAN+rVV10", "program": "VASP 6.6.1", "run_in": "mBJ", "in_general": "Tran and Blaha's potential (2009) is made for gaps. It is self-consistent on the ground state's structure and magnetic order, without spin–orbit coupling. In our tests against measured gaps, it erred by 0.2 eV without bias for 29 common s–p semiconductors, where r²SCAN was 0.55 too low. mBJ averaged 0.7 too low for wide-gap insulators, 0.4 for empty d shells and 1.3 for copper(I). Open d shells can be far off. VASP gives the potential and its levels, and our own scripts find the band edges.", "caveats": ["The authors of mBJ fitted its two parameters to the measured band gaps of 23 solids, and this crystal may have been among them."]}, "values": {"band_gap_in_mBJ_in_eV": 3.66, "excess_of_the_least_direct_gap_over_the_band_gap_in_mBJ_in_eV": 0.1}, "structure": {"cell": {"a": 8.335, "c": 14.435}, "sites": [["Ba", "4a", 0, 0, 0.25], ["Ba", "8h", 0.1533, 0.6533, 0], ["In", "4b", 0, 0.5, 0.25], ["S", "16l", 0.1597, 0.6597, 0.3574], ["Cl", "4c", 0, 0, 0]], "relaxed_in": "r²SCAN+rVV10", "starting_structure": "a measured one from the Crystallography Open Database"}, "notes_on_the_results": {"notes": ["Band gap in mBJ, by VASP, on the structure that r²SCAN+rVV10 gave: 3.66 eV, indirect, from Γ to the zone-boundary point k = (0, 0, 1). The least direct gap is 3.76 eV, at the zone-boundary point k = (0, 0, 1). Here k is in the reciprocal axes of the conventional cell.", "The potential's strength c, which follows from the cell's mean of |∇ρ|/ρ, is 1.26. Becke and Johnson's own potential has c = 1.", "Band gap in r²SCAN+rVV10 itself, by our DFT code in the ground state: 3.26 eV, indirect, from Γ to the zone-boundary point k = (0, 0, 1)."]}, "run_times": {"this_calculation": ["VASP, mBJ ground state and band-edge search (18 atoms, 16 k-points): 10 min on 16 vCPUs (AMD EPYC)."]}}